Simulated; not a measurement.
{"formula": "RbSnF5", "space_group": "C2/c", "property": "spin–orbit splittings at the band edges", "method": {"name": "r²SCAN with spin–orbit coupling", "program": "dft", "known_error": "In our tests on 11 semiconductors with no atom heavier than tellurium, r²SCAN's split-off energies were typically 5% under the measured ones (in Carrier and Wei, arXiv:cond-mat/0403409), while its gaps are usually too narrow, and its spin splittings have had only one test against measurement (Sakano et al., arXiv:1205.3005)."}, "notes": ["The bands, and so the gap, were made self-consistent with spin–orbit coupling, with no atom moved.", "The crystal has an inversion, which with time reversal keeps every level twofold, so no band's spins are split.", "The remaining notes are on the crystal's structure and ground state.", "The gap of a halide in r²SCAN is typically 25 to 35% too narrow, by our tests."], "values": {"r²SCAN_gap_without_the_coupling_eV": 5.81, "r²SCAN_gap_with_the_coupling_eV": 5.82, "valence_top_at": "Γ", "conduction_bottom_at": "Γ", "valence_spin_splitting_meV": 0, "valence_spin_splitting_coefficient_α_eV_Å": 0, "conduction_spin_splitting_meV": 0, "conduction_spin_splitting_coefficient_α_eV_Å": 0}, "structure": {"cell": {"a": 10.136, "b": 7.696, "c": 8.196, "beta": 113.09}, "sites": [["Rb", "4e", 0, 0.474, 0.25], ["Sn", "4a", 0, 0, 0], ["F", "4e", 0, 0.0405, 0.25], ["F", "8f", 0.0099, 0.2515, 0.9775], ["F", "8f", 0.2065, 0.0131, 0.6017]], "relaxed_in": "r²SCAN", "starting_structure": "a calculated one from the Alexandria database"}, "ground_state": {"method": "r²SCAN", "program": "dft", "energy_above_hull_meV_per_atom": 18, "magnetic_order": "none"}, "notes_on_the_results": {"notes": ["Without the coupling, neither edge is a threefold level that lies clear of the other bands, so no split-off energy is given.", "The remaining notes are on the crystal's structure and ground state.", "The crystal lies 18 meV per atom above another structure of this formula, one built by analogy with a form of RbIrF₅, in space group C2/c too but 16% smaller in volume."]}, "run_times": {"this_property": ["r²SCAN+SOC single point with band energies (14 atoms, 36 k-points, with a search for the band edges over many further k-points): 10 s on 16 vCPUs (AMD EPYC)."]}}